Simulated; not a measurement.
{"formula": "C16H16O4S", "space_group": "P-1", "property": "orbital make-up of the electronic states", "method": {"name": "r²SCAN+rVV10, with Löwdin's projections of the states", "program": "our DFT code", "known_error": "In our tests on 61 crystals, our DFT code and VASP agreed within 0.05 eV on a centre and 1 point on a share nine times in ten, but another choice of orbitals often changes a share by 10 to 60% of itself, and typically moves a centre by 0.1 eV, or by 0.3 for an early metal's d and 0.7 for a metal's p."}, "notes": ["Our DFT code projects the states on free atoms' orbitals, made orthogonal by Löwdin's method, and our own script averages over energy, so counts and shares are approximate.", "A shell's centre is the mean energy of the middle 80% of its filled states, over all its element's atoms, and its marks are the means around their 10% and 90% points. Its count includes its share of the bonds, so a formally empty shell has one too.", "What a shell has below the lowest energy that is counted, as in the 2s bands of N, O and F, is left out, so its count can be short.", "Energies are from the valence-band top, and states are counted down to −12 eV. A shell may have gaps between its marks, so its centre is a mean and needn't be a level. Weight in a distant band can pull a mark far out, and the centre too.", "The shares of the highest filled and the lowest empty state are means over any states that are degenerate with them. Those within 0.3 eV can differ, since a flatter band nearby can outweigh that state.", "The rest of the states lies in shells that aren't named, such as most elements' outer s, or in no orbital, as between the atoms.", "The remaining notes are on the crystal's structure and ground state.", "In a crystal of molecules, the gap in r²SCAN+rVV10 was typically 35 to 45% narrower than by G₀W₀ in our tests."], "structure": {"cell": {"a": 7.185, "b": 7.435, "c": 14.144, "alpha": 96.5, "beta": 90.2, "gamma": 116.25}, "sites": [["C", "2i", 0.0221, 0.0632, 0.1809], ["C", "2i", 0.0222, 0.844, 0.892], ["C", "2i", 0.0435, 0.3719, 0.8099], ["C", "2i", 0.0911, 0.2478, 0.7291], ["C", "2i", 0.1402, 0.3185, 0.0727], ["C", "2i", 0.1445, 0.0913, 0.7671], ["C", "2i", 0.2292, 0.1333, 0.2129], ["C", "2i", 0.2348, 0.9122, 0.9354], ["C", "2i", 0.2517, 0.6221, 0.392], ["C", "2i", 0.2938, 0.6004, 0.485], ["C", "2i", 0.3443, 0.3873, 0.1068], ["C", "2i", 0.3893, 0.2917, 0.1761], ["C", "2i", 0.3533, 0.1447, 0.5183], ["C", "2i", 0.3988, 0.1219, 0.6105], ["C", "2i", 0.4053, 0.7625, 0.3434], ["C", "2i", 0.4903, 0.7162, 0.5296], ["H", "2i", 0.0383, 0.8246, 0.3248], ["H", "2i", 0.0964, 0.7203, 0.1554], ["H", "2i", 0.024, 0.4955, 0.7842], ["H", "2i", 0.1038, 0.3908, 0.0182], ["H", "2i", 0.0993, 0.5267, 0.3575], ["H", "2i", 0.1711, 0.4396, 0.8647], ["H", "2i", 0.1728, 0.4887, 0.5214], ["H", "2i", 0.2245, 0.3477, 0.6926], ["H", "2i", 0.2672, 0.0647, 0.2688], ["H", "2i", 0.1983, 0.0561, 0.4853], ["H", "2i", 0.2895, 0.1662, 0.8111], ["H", "2i", 0.4002, 0.841, 0.0153], ["H", "2i", 0.3743, 0.7817, 0.271], ["H", "2i", 0.4672, 0.5144, 0.079], ["H", "2i", 0.5476, 0.3387, 0.2027], ["H", "2i", 0.4767, 0.3036, 0.3986], ["O", "2i", 0.0182, 0.8396, 0.6051], ["O", "2i", 0.2552, 0.7798, 0.9836], ["O", "2i", 0.2814, 0.8216, 0.7139], ["O", "2i", 0.3805, 0.08, 0.93], ["S", "2i", 0.2005, 0.942, 0.6702]], "relaxed_in": "r²SCAN+rVV10", "starting_structure": "a measured one from the Crystallography Open Database"}, "values": {"filled_shells": {"C 2p": {"electrons_per_atom": 2.9, "centre_eV": -4.27, "lower_mark_eV": -8.9, "upper_mark_eV": -0.7}, "H 1s": {"electrons_per_atom": 0.7, "centre_eV": -5.08, "lower_mark_eV": -9.6, "upper_mark_eV": -2.4}, "O 2p": {"electrons_per_atom": 4.7, "centre_eV": -3.46, "lower_mark_eV": -7.5, "upper_mark_eV": -1.1}, "S 3p": {"electrons_per_atom": 1.7, "centre_eV": -6.42, "lower_mark_eV": -9.8, "upper_mark_eV": -3.3}}, "shares_within_0.3_eV_of_the_valence_band_top_percent": {"C 2p": 93, "O 2p": 5, "the rest": 1}, "shares_within_0.3_eV_of_the_conduction_band_bottom_percent": {"C 2p": 76, "O 2p": 16, "S 3p": 1, "H 1s": 1, "the rest": 5}, "shares_of_the_highest_filled_state_percent": {"C 2p": 94, "O 2p": 5, "the rest": 1}, "shares_of_the_lowest_empty_state_percent": {"C 2p": 74, "O 2p": 17, "H 1s": 1, "S 3p": 1, "the rest": 7}}, "ground_state": {"method": "r²SCAN+rVV10", "program": "our DFT code", "energy_above_hull_meV_per_atom": 175, "magnetic_order": "none"}, "notes_on_the_results": {"notes": ["The remaining notes are on the crystal's structure and ground state.", "Its volume ends 8% smaller than in the measured structure from which it began. The calculation leaves out thermal and zero-point expansion."]}, "run_times": {"this_property": ["Our DFT code, r²SCAN+rVV10 single point with density of states (74 atoms, 48 k-points, 324-point k-mesh for the density of states): 2.0 min on 16 vCPUs (AMD EPYC)."]}}